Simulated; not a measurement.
{"material": "amorphous Zn₅₅In₃₇Sn₈ oxide", "nominal_atomic_percent": {"In": 16.34, "O": 55.85, "Sn": 3.53, "Zn": 24.28}, "how_its_cells_were_made": "The learned potential PET-MAD-S 1.6 cooled 6 melts of about 98 atoms (starting temperature 2700 to 3200 K) at 63 to 180 K/ps, with its pressure corrected to DFT's, to 45% of their starting temperature, and then to 300 K in a few ps. VASP, in r²SCAN+rVV10 without spin, then relaxed each glass's atoms and volume at 0 K. Springs kept the hot anions from pairing. So fast a quench leaves more disorder than a real glass has, and the composition may really crystallise or unmix.", "cell": "Number 5 of 6. One cell's values scatter about the glass's.", "atoms_in_the_cell": {"In": 16, "O": 56, "Sn": 4, "Zn": 24}, "structure": {"method": "A learned potential's quench, last relaxed in r²SCAN+rVV10 by our DFT code.", "cubic_cell_side_angstrom": 10.822, "positions_angstrom": {"In": [[2.49, 9.37, 4.02], [3.0, 8.96, 0.2], [9.39, 4.95, 10.62], [4.53, 3.82, 7.32], [4.82, 1.1, 5.12], [1.03, 2.26, 4.24], [4.03, 1.26, 9.16], [7.08, 6.96, 7.59], [7.88, 2.34, 4.93], [3.58, 3.87, 0.24], [10.21, 8.15, 6.57], [4.4, 9.44, 7.23], [6.53, 4.25, 9.81], [8.84, 2.21, 1.78], [0.72, 0.21, 1.29], [1.03, 6.5, 4.45]], "O": [[4.04, 9.94, 5.2], [10.2, 3.72, 9.0], [7.8, 0.38, 9.05], [6.9, 0.67, 5.57], [0.23, 8.57, 8.36], [8.14, 3.08, 10.6], [1.34, 2.0, 2.12], [5.06, 5.23, 3.8], [0.23, 1.11, 8.68], [6.03, 7.31, 9.37], [0.7, 6.27, 6.62], [2.89, 4.51, 2.19], [5.66, 5.71, 6.66], [5.79, 2.63, 8.67], [7.47, 5.7, 0.58], [1.16, 0.18, 4.32], [3.14, 10.11, 9.07], [8.63, 2.18, 7.38], [9.91, 4.09, 1.76], [7.25, 3.07, 2.93], [5.05, 6.4, 1.27], [3.11, 4.68, 5.93], [0.59, 8.58, 4.88], [2.67, 10.15, 2.01], [0.67, 4.44, 4.12], [5.25, 9.36, 0.35], [10.45, 6.74, 0.06], [2.01, 7.41, 1.56], [5.06, 0.7, 2.97], [9.65, 10.29, 6.25], [6.39, 8.87, 7.07], [0.55, 2.62, 6.22], [4.83, 0.64, 7.32], [10.31, 9.62, 2.28], [3.72, 1.74, 0.34], [1.56, 4.27, 10.62], [8.46, 7.32, 6.03], [0.87, 9.55, 10.69], [2.99, 7.24, 4.19], [2.89, 2.77, 8.29], [3.18, 2.14, 4.19], [5.59, 3.62, 0.94], [8.03, 5.31, 8.62], [3.55, 7.55, 7.23], [4.51, 4.83, 9.36], [8.22, 8.77, 10.82], [9.56, 1.44, 3.78], [6.83, 8.35, 2.32], [8.6, 4.21, 5.44], [9.95, 1.18, 0.38], [7.35, 0.49, 1.39], [8.35, 9.42, 4.06], [10.1, 6.78, 3.31], [2.63, 7.27, 9.73], [5.69, 3.06, 5.62], [7.62, 5.74, 3.56]], "Sn": [[6.51, 7.59, 0.44], [9.21, 1.79, 9.4], [6.33, 5.01, 2.23], [10.16, 10.25, 4.26]], "Zn": [[3.68, 3.96, 4.08], [1.04, 3.95, 1.79], [8.25, 7.49, 3.91], [9.48, 4.87, 3.62], [8.35, 9.64, 1.92], [6.64, 4.91, 5.17], [5.68, 9.9, 2.28], [3.27, 1.28, 2.27], [6.78, 1.24, 7.58], [4.06, 6.43, 5.67], [7.56, 9.71, 5.85], [4.28, 6.69, 8.94], [1.75, 7.29, 7.98], [5.98, 1.9, 1.78], [1.17, 3.08, 8.93], [0.06, 7.71, 1.82], [9.01, 4.15, 7.35], [10.03, 8.5, 10.08], [3.51, 6.4, 2.46], [1.22, 4.37, 6.3], [1.17, 10.29, 8.89], [6.95, 10.38, 10.47], [1.54, 6.18, 0.05], [10.32, 1.18, 6.84]]}}, "density": {"method": "The volume that VASP's r²SCAN+rVV10 gave after the learned potential's quench.", "known_error": "It was 4% from the measured density (root mean square) in 45 oxide glasses and dense films.", "g_per_cm3": 6.26}, "thermal_conductivity": {"method": "Calculated by the harmonic theory of Allen and Feldman, in r²SCAN+rVV10 without spin, by our plane-wave PAW DFT code. That relaxed the cell's atoms again at its volume, to 0.003 eV/Å, and found its force constants by perturbation theory, at 500 eV and Γ. They were interpolated to 4×4×4 wavevectors, with the long-ranged forces of the Born charges. A mode's diffusivity sums its couplings to the others by the heat flux, and we gave that sum's delta function a Gaussian's standard deviation of 0.95 meV, which is four spacings of the lower half of the modes. The modes have Bose–Einstein statistics, and the structure is frozen at every temperature. Anharmonicity, the long free paths of sound waves, any electrons' heat and a film's interfaces are left out.", "known_error": "It usually reads low, and it failed its check on films. For about 55 bulk oxide glasses at room temperature, it gave a median 0.8 of the measured value, and 0.65 to 1.1 for eight in ten. About a quarter of those were measured as diffusivities, which we multiplied by our own heat capacities. For 19 oxide and nitride films the median was 0.8 too, but that range was 0.5 to 1.6, and it predicted the changes between one laboratory's films no better than assuming none. In–Zn and In–Ga–Zn oxides read 0.45 to 0.75, and no oxide of Hf or Zr could be checked. Other temperatures are nearly unchecked, and the cold values can be much lower still, as Si₃N₄'s was at 100 K.", "at_300_k_w_per_m_k": 0.819, "along_x_y_and_z_at_300_k_w_per_m_k": [0.823, 0.825, 0.808], "by_temperature_w_per_m_k": {"100 K": 0.464, "150 K": 0.61, "200 K": 0.709, "250 K": 0.774, "300 K": 0.819, "400 K": 0.871, "500 K": 0.899, "600 K": 0.915}}, "dielectric_response": {"method": "Perturbation theory in r²SCAN+rVV10 by our DFT code, on a shifted 2×2×2 mesh, with the ions' part from the harmonic modes at Γ. One soft mode can dominate that part in a cell.", "known_error": "These weren't themselves checked against measurements. In 356 oxide cells both constants were a median 2% above those of a method in VASP, whose static constant erred by about 25% against measured oxides. That one was 1.6 to 1.8 times too high for five of nine films with much La or Zr, and only 0.4 to 0.6 of the four highest measured constants, those of Nb₂O₅, SrTa₂O₆, LaLuO₃ and a bismuth borate.", "electronic_dielectric_constant": 4.45, "static_dielectric_constant": 14.7, "mean_born_charges_e": {"In": 3.22, "O": -2.11, "Sn": 3.91, "Zn": 2.12}}, "notes_on_the_results": {"remarks": ["1 of the 6 melts showed Bragg peaks at first, and ended amorphous only when cooled again, faster."]}, "run_times": ["r²SCAN+rVV10 relaxation, perturbation theory with a field and Allen–Feldman sums in our DFT code (100 atoms): 690 s on 16 vCPUs (AMD EPYC)."]}